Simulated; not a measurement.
{"fragment": "SiH4", "formula": "SiH4", "covered_by": "CO*, 10 in the cell, or 8.6 a nm²", "face": "NiSi(111)", "about": "Part of a network of reactions for the thermal atomic layer deposition of NiSi on itself. The slab was cut from the crystal at rev-vdW-DF2's lattice (a = 5.156, b = 3.364, c = 5.600 Å), and is 8.2 Å thick, with its lowest 57% of atoms held and Ni and Si outermost. In rev-vdW-DF2 it had the lowest surface energy, by only 1 to 3%, of 39 endings of 9 low-index faces that aren't polar, each in its smallest cell, at chemical potentials midway between those of the film's equilibria with its two neighbouring solids. In rev-vdW-DF2's tests of this slab with Cl, CO and an adatom, a finer k-mesh than the energies' moved an energy of adsorption by up to 0.01 eV (0.8%), a wider cell (where the site was the same) by 0.009 eV (0.7%), and more held layers by 0.03 eV (2.3%), where the percentages are of those energies' mean size.", "method": "Plane-wave PAW DFT in our DFT code. rev-vdW-DF2 made the structures and vibrations, from starts that learned potentials proposed, and r²SCAN+rVV10, optB88-vdW and RPBE are single points on those structures. optB88-vdW is close kin to rev-vdW-DF2, so their agreement shows little. RPBE has no dispersion, so it binds large fragments too weakly, to the slab and to each other. A star marks what is adsorbed. Energies are electronic, with no zero-point energy unless they say so. PET-MAD ran with D3 dispersion. The slab is Ni42Si48, with its lowest 51 atoms held, in a cell of 1.16 nm² by 27.5 Å, with a dipole correction. Its k-mesh is 2×2 shifted for structures and 3×3 shifted for energies, which are extrapolated from a Gaussian smearing of 0.2 eV. Each energy had a search for lower electronic states. rev-vdW-DF2's also tested for a magnet, and the other methods have spin only where it found one. In a bond or a structure the slab's atoms are marked (s) and the layer's (l), and z is from the slab's highest atom under the layer alone. Atoms count as bonded within 1.22 times the sum of their covalent radii plus 0.1 Å, and hollows of different stacking aren't told apart. Wavenumbers are with the slab held still, so by the reduced mass the stretch of a bond to one of its atoms is too low, by up to about half where that atom is much the lighter. The layer is held still too, so the stretch of a heavy atom's bond to one of its light atoms can be several times too low. The layer's copies are spectators, and whatever the equation names is added to them. Every structure has that same count, which stay whole on the slab but are arranged anew, and its energy is taken against the layer alone, as its own search arranged it, which needn't be the lowest way. What is added can squeeze the spectators into the rest of a small cell, which can cost more than on a wide face at this coverage. Only a metal atom that is added, bare or in a complex, may bond to spectators, and not if one of its ligands is their like. Any other bond to one counts as another species, and so as another step. Whether such a layer would form, or last at a process's temperature, isn't tested here.", "the_layer_alone_in_rev-vdW-DF2": {"copies_by_their_bonds": {"C to 1 Ni": 6, "C to 2 Si": 2, "C to 1 Ni and 3 Si; O to 1 Si": 2}, "it_rebuilds_the_face": "It moves atoms of the slab by up to about 0.8 Å."}, "known_errors": ["Against 9 binding energies of H, O and small molecules on Ru, Rh and Ir, derived from measurements, the mean absolute error was 0.33 eV (29% of the mean size) in rev-vdW-DF2, 0.49 (43%) in r²SCAN+rVV10, 0.33 (29%) in optB88-vdW and 0.29 (25%) in RPBE. In rev-vdW-DF2, all of them were too strong. RPBE's error is mostly that of NH₃ and two alkanes, which it binds too weakly or not at all. In rev-vdW-DF2, 7 differences between them of over 0.2 eV (0.61 on average) were 25% off, and 100% had the right sign. So rev-vdW-DF2 missed our pass mark (0.2 eV and 25%, with differences under 50% off and 85% right in sign). Trends between faces are barely tested. No measured case had a halogen, a precursor or a large ligand, or was on Mo or a compound.", "That check is of clean faces. Among spectators only two values were checked, water's binding among O on Ru and CO's barrier to burning among O on Rh (with 0.44 of a layer, against the measured 0.5), and the mean absolute error was 0.18 eV (20% of the mean size) in rev-vdW-DF2, 0.33 (37%) in r²SCAN+rVV10, 0.18 (21%) in optB88-vdW and 0.27 (30%) in RPBE. These are too few for a pass.", "A lower arrangement may exist. A fragment that is no step's reactant has seldom had such a start.", "Of 161 random states and tops on covered faces, a search twice as long from another seed found one lower by over 0.1 eV for 29 (18%), by 1.12 eV at most, and only a higher one for 25. It found one for 1 of the 2 that had none.", "In 14 random cases with no spin in the narrower cells, VASP's r²SCAN+rVV10 gave the saddles' heights over their two ends within 0.008 eV of this program's on average (1.0% of their mean size), and 0.04 eV at worst."], "search": "The learned potential PET-MAD relaxed 112 starts, and then 64 changes to the lowest. The starts brought the free molecule down onto the layer or into a hole in it, or took its poses from the clean face, so a lower form may lie behind a barrier. Some were set aside, as two spectators came within bonding distance (1 start). Another learned potential relaxed the lowest again. DFT relaxed 5 of the proposed structures.", "reaction": "SiH4(g) → SiH4*", "its_energy_eV": {"covered": {"rev-vdW-DF2": -0.27, "r²SCAN+rVV10": -0.28, "optB88-vdW": -0.37, "RPBE": 0.18, "range": "0.55 eV, 200% of their mean size (0.10 eV without RPBE)", "signs": "differ, but only by RPBE's"}, "clean": {"rev-vdW-DF2": -0.27, "r²SCAN+rVV10": -0.28, "optB88-vdW": -0.31, "RPBE": 0.13}}, "rise_from_the_clean_face_eV": {"rev-vdW-DF2": 0.0, "r²SCAN+rVV10": 0.01, "optB88-vdW": -0.06, "RPBE": 0.05, "range": "0.11 eV, of values near zero (0.07 eV without RPBE)", "signs": "differ, but only by RPBE's"}, "in_rev-vdW-DF2": {"bonded": "it lies clear of the slab", "bonded_on_the_clean_face": "no bond to the slab", "bonds_to_the_slab_Å": "none, and the nearest contact is 3.20 Å", "own_bonds_Å": {"Si1–H2": 1.5, "Si1–H3": 1.49, "Si1–H4": 1.49, "Si1–H5": 1.49}, "bader_charge_e": 0.02, "bader_charges_e": {"Si1": 2.62, "H2": -0.66, "H3": -0.64, "H4": -0.65, "H5": -0.65}, "work_function_eV": {"the_layer_alone": 5.61, "with_it": 5.54}, "wavenumbers_cm-1": "47 68 76 149 155 191 883 886 890 947 951 2124 2182 2195 2205", "to_the_nearest_spectators_Å": ["H3–O(l) 2.80", "H5–O(l) 2.87", "Si1–O(l) 3.42"], "structure_Å": "Si1 0.00 0.00 3.76; H2 0.05 0.80 2.50; H3 -1.22 -0.85 3.75; H4 -0.04 0.94 4.91; H5 1.22 -0.86 3.83; O(l) -3.51 -2.12 2.77; O(l) 3.29 -2.04 2.25; O(l) -0.02 -2.09 1.05"}, "notes_on_the_results": {"doubts": ["SiH4*, with the layer, moves an atom of the slab by about 0.87 Å, so it doesn't simply lie on the face as that was cut."]}, "run_times": ["a search for a fragment's layers with the learned potential PET-MAD (132 atoms): 4,384 s on 16 vCPUs (AMD EPYC).", "anneals by molecular dynamics, and relaxations with a learned potential, and not DFT (110 atoms): 133 s on one shared H100.", "relaxations with a learned potential, and not DFT, 2 runs (110 to 115 atoms): 2 to 3 s each on one shared H100.", "rev-vdW-DF2 relaxation of a slab in our DFT code, 9 runs (110 to 115 atoms): 96 to 385 s each on 16 vCPUs (AMD EPYC, Intel Xeon).", "rev-vdW-DF2 single point on a slab in our DFT code, with a search for lower electronic states, 4 runs (110 to 115 atoms): 45 to 672 s each on 16 vCPUs (AMD EPYC, Intel Xeon).", "a search for a fragment's poses with the learned potential PET-MAD (95 atoms): 354 s on 16 vCPUs (AMD EPYC).", "a search for a fragment's poses among spectators with the learned potential PET-MAD (115 atoms): 851 s on 16 vCPUs (AMD EPYC).", "r²SCAN+rVV10 single point on a slab in our DFT code, with a search for lower electronic states, 2 runs (110 to 115 atoms): 154 to 196 s each on 16 vCPUs (AMD EPYC).", "optB88-vdW single point on a slab in our DFT code, with a search for lower electronic states, 2 runs (110 to 115 atoms): 102 to 327 s each on 16 vCPUs (AMD EPYC, Intel Xeon).", "RPBE single point on a slab in our DFT code, with a search for lower electronic states, 2 runs (110 to 115 atoms): 96 to 118 s each on 16 vCPUs (Intel Xeon).", "rev-vdW-DF2 force constants of an adsorbate by finite differences in our DFT code (115 atoms): 456 s on 16 vCPUs (AMD EPYC)."]}